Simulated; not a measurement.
{"material": "Hg₀.₁₂₅Zn₀.₈₇₅Se₀.₆₂₅Te₀.₃₇₅/In₀.₀₆₂₅Al₀.₁₈₇₅Ga₀.₇₅As₀.₃₇₅P₀.₀₆₂₅Sb₀.₅₆₂₅ on InP(110)", "family": "junctions between semiconductors of different families", "design": {"substrate": "InP", "face": "110", "first": "Hg0.125Zn0.875Se0.625Te0.375", "second": "In0.0625Al0.1875Ga0.75As0.375P0.0625Sb0.5625"}, "junction": "Hg₀.₁₂₅Zn₀.₈₇₅Se₀.₆₂₅Te₀.₃₇₅/In₀.₀₆₂₅Al₀.₁₈₇₅Ga₀.₇₅As₀.₃₇₅P₀.₀₆₂₅Sb₀.₅₆₂₅ on InP(110)", "substrate": "InP", "face": "110", "method": "VASP. Each layer is strained to the substrate's lattice and relaxed in r²SCAN+rVV10. Its band edges are HSE06's, plus the shift that spin–orbit coupling gives the valence edge in r²SCAN. A superlattice of the two, relaxed in r²SCAN, lines them up. An alloy's conduction edge is the centre of its lowest unfolded valley. Its valence edge comes from the centre of its cell's three top levels, split again by the standard three-band formula, with its parents' calculated splitting under this strain and the cell's own strength of spin–orbit coupling.", "check_against_measurements": {"summary": "Against 14 measured junctions between families, the barrier for holes missed by 0.38 eV on average and by up to 0.75. Ten have germanium or its tin alloy as one side, six of them from one laboratory, and all ten steps came out too large in size. Only two join a III–V to a II–VI, and both came out about 0.2 eV too small. The other two, with silicon and copper chloride, came out 0.6 eV too small, and silicon-rich layers were left out of these rules after that was seen. Ten were measured on (001), where the offset depends on the interface's make-up, and all were calculated on (110). Barriers for electrons missed by 0.34 on average, their changes were no better than predicting none, and the gaps weren't scored.", "properties": {"barrier for holes": {"bar": "missed, with values 0.38 eV off on average against a bar of 0.34, though its error in a change is 0.17 where predicting no change has 0.49", "least_change_taken_as_resolved": "0.65 eV"}}, "failed": {"barrier for electrons": "an error in a change of 0.34 eV, against a bar of 0.17 and 0.33 for predicting no change"}}, "limits": "The atoms are at rest and the interfaces abrupt. Each layer is taken as coherent and uniform, whether or not it could be grown so. This method's gaps are mostly too small, by up to about 0.3 eV in cubic III–V compounds, 0.5 in cubic II–VI ones and 0.9 in ZnO, so it can close a narrow gap that is really open. Real interfaces between families mix and dope each other, which is left out. Against the centre of the top levels in cells of 256 atoms, in r²SCAN without spin–orbit coupling, an alloy's valence edge was mostly within 0.04 eV, but up to 0.12 too low in alloys of very unlike anions, whose highest, partly localised level lay up to 0.18 above it. The small cell also mixes the valleys, so the conduction edge can lie 0.3 eV above the cell's lowest level, and is then uncertain by about 0.1.", "definition": "A barrier is the step in energy that a carrier meets in passing from the first layer into the second, as the mean of the superlattice's two interfaces. For electrons it is the second layer's conduction edge less the first's, and for holes the first layer's valence edge less the second's.", "barriers_eV": {"HSE06": {"electrons": 0.219, "holes": -0.761}, "HSE06 with spin–orbit coupling": {"electrons": 0.219, "holes": -0.746}}, "alignment_as_calculated": "of type II, with electrons in the first layer and holes in the second, whose edges lie 0.75 eV apart, though its smaller barrier is near enough to zero for the method's error to change the type", "first_layer": {"material": "Hg0.125Zn0.875Se0.625Te0.375", "cell": "one special quasirandom structure of 32 atoms", "unstrained_a_by_Vegards_law_A": 5.873, "mean_strain_in_plane_percent": 0.2, "strain_along_growth_axis_percent": -0.24, "mean_tensile_stress_in_plane_GPa": 0.2, "mean_bond_lengths_A": {"Hg–Se": 2.657, "Hg–Te": 2.759, "Zn–Se": 2.476, "Zn–Te": 2.613}, "band_gap_eV": {"HSE06": 1.677, "HSE06 with spin–orbit coupling": 1.499}, "HSE06_valleys_above_conduction_edge_eV": {"Γ": [0.0], "L": [1.08, 1.05, 1.14, 1.15], "X": [1.6, 1.6, 1.57], "Δ": [1.66, 1.66, 1.63]}, "splitting_of_top_two_valence_bands_from_its_parents_under_this_strain_eV": 0.014, "small_cells_own_highest_level_above_the_valence_edge_eV": 0.078, "structure_before_relaxing": {"cell_A": [[8.323, 0.0, 0.0], [0.0, 11.77, 0.0], [0.0, 0.0, 8.296]], "symbols": ["Zn", "Se", "Zn", "Se", "Zn", "Se", "Zn", "Se", "Zn", "Te", "Zn", "Se", "Zn", "Se", "Zn", "Te", "Zn", "Se", "Zn", "Se", "Zn", "Se", "Zn", "Te", "Hg", "Te", "Zn", "Te", "Hg", "Se", "Zn", "Te"], "positions_A": [[0.0, 0.0, 1.037], [0.0, 1.471, 3.111], [2.081, 2.942, 3.111], [2.081, 4.414, 1.037], [0.0, 0.0, 5.185], [0.0, 1.471, 7.259], [2.081, 2.942, 7.259], [2.081, 4.414, 5.185], [0.0, 5.885, 1.037], [0.0, 7.356, 3.111], [2.081, 8.828, 3.111], [2.081, 10.299, 1.037], [0.0, 5.885, 5.185], [0.0, 7.356, 7.259], [2.081, 8.828, 7.259], [2.081, 10.299, 5.185], [4.161, 0.0, 1.037], [4.161, 1.471, 3.111], [6.242, 2.942, 3.111], [6.242, 4.414, 1.037], [4.161, 0.0, 5.185], [4.161, 1.471, 7.259], [6.242, 2.942, 7.259], [6.242, 4.414, 5.185], [4.161, 5.885, 1.037], [4.161, 7.356, 3.111], [6.242, 8.828, 3.111], [6.242, 10.299, 1.037], [4.161, 5.885, 5.185], [4.161, 7.356, 7.259], [6.242, 8.828, 7.259], [6.242, 10.299, 5.185]]}, "structure_after_relaxing": {"cell_A": [[8.323, 0.0, 0.0], [0.0, 11.77, 0.0], [0.0, 0.0, 8.286]], "symbols": ["Zn", "Se", "Zn", "Se", "Zn", "Se", "Zn", "Se", "Zn", "Te", "Zn", "Se", "Zn", "Se", "Zn", "Te", "Zn", "Se", "Zn", "Se", "Zn", "Se", "Zn", "Te", "Hg", "Te", "Zn", "Te", "Hg", "Se", "Zn", "Te"], "positions_A": [[0.091, 0.091, 1.015], [0.032, 1.465, 3.079], [2.045, 2.915, 3.092], [1.965, 4.244, 1.003], [0.005, 0.176, 5.193], [0.028, 1.48, 7.276], [2.051, 2.88, 7.243], [1.953, 4.242, 5.196], [0.02, 5.759, 0.944], [0.039, 7.3, 3.078], [2.008, 9.021, 2.969], [2.065, 10.408, 0.97], [0.101, 5.858, 5.28], [0.032, 7.308, 7.286], [2.051, 8.818, 7.339], [2.066, 10.376, 5.202], [4.067, 0.099, 1.016], [4.126, 1.527, 3.072], [6.272, 2.806, 3.014], [6.384, 4.235, 1.013], [4.143, 0.189, 5.186], [4.129, 1.53, 7.277], [6.266, 2.791, 7.337], [6.336, 4.27, 5.196], [4.186, 5.699, 1.011], [4.125, 7.529, 3.072], [6.312, 8.903, 3.126], [6.254, 10.394, 1.009], [4.064, 5.843, 5.25], [4.133, 7.508, 7.315], [6.273, 8.721, 7.274], [6.248, 10.393, 5.236]]}}, "second_layer": {"material": "In0.0625Al0.1875Ga0.75As0.375P0.0625Sb0.5625", "cell": "one special quasirandom structure of 32 atoms", "unstrained_a_by_Vegards_law_A": 5.929, "mean_strain_in_plane_percent": -0.74, "strain_along_growth_axis_percent": 0.51, "mean_tensile_stress_in_plane_GPa": -1.0, "mean_bond_lengths_A": {"Al–As": 2.46, "Al–P": 2.411, "Al–Sb": 2.64, "Ga–As": 2.481, "Ga–P": 2.402, "Ga–Sb": 2.619, "In–As": 2.593, "In–Sb": 2.744}, "band_gap_eV": {"HSE06": 1.134, "HSE06 with spin–orbit coupling": 0.972}, "HSE06_valleys_above_conduction_edge_eV": {"Γ": [0.0], "L": [0.26, 0.27, 0.16, 0.13], "Δ": [0.45, 0.44, 0.32], "X": [0.5, 0.48, 0.35]}, "splitting_of_top_two_valence_bands_from_its_parents_under_this_strain_eV": 0.059, "small_cells_own_highest_level_above_the_valence_edge_eV": 0.007, "structure_before_relaxing": {"cell_A": [[8.323, 0.0, 0.0], [0.0, 11.77, 0.0], [0.0, 0.0, 8.422]], "symbols": ["Ga", "As", "Ga", "As", "Ga", "As", "Ga", "As", "In", "As", "Al", "P", "Ga", "Sb", "Ga", "Sb", "Ga", "As", "Al", "Sb", "Ga", "Sb", "Ga", "Sb", "Ga", "Sb", "Al", "Sb", "Ga", "Sb", "Ga", "Sb"], "positions_A": [[0.0, 0.0, 1.053], [0.0, 1.471, 3.158], [2.081, 2.942, 3.158], [2.081, 4.414, 1.053], [0.0, 0.0, 5.264], [0.0, 1.471, 7.37], [2.081, 2.942, 7.37], [2.081, 4.414, 5.264], [0.0, 5.885, 1.053], [0.0, 7.356, 3.158], [2.081, 8.828, 3.158], [2.081, 10.299, 1.053], [0.0, 5.885, 5.264], [0.0, 7.356, 7.37], [2.081, 8.828, 7.37], [2.081, 10.299, 5.264], [4.161, 0.0, 1.053], [4.161, 1.471, 3.158], [6.242, 2.942, 3.158], [6.242, 4.414, 1.053], [4.161, 0.0, 5.264], [4.161, 1.471, 7.37], [6.242, 2.942, 7.37], [6.242, 4.414, 5.264], [4.161, 5.885, 1.053], [4.161, 7.356, 3.158], [6.242, 8.828, 3.158], [6.242, 10.299, 1.053], [4.161, 5.885, 5.264], [4.161, 7.356, 7.37], [6.242, 8.828, 7.37], [6.242, 10.299, 5.264]]}, "structure_after_relaxing": {"cell_A": [[8.323, 0.0, 0.0], [0.0, 11.77, 0.0], [0.0, 0.0, 8.427]], "symbols": ["Ga", "As", "Ga", "As", "Ga", "As", "Ga", "As", "In", "As", "Al", "P", "Ga", "Sb", "Ga", "Sb", "Ga", "As", "Al", "Sb", "Ga", "Sb", "Ga", "Sb", "Ga", "Sb", "Al", "Sb", "Ga", "Sb", "Ga", "Sb"], "positions_A": [[0.135, 0.072, 1.054], [0.057, 1.476, 3.142], [2.082, 2.922, 3.17], [2.122, 4.263, 1.073], [0.042, 0.181, 5.275], [0.074, 1.486, 7.394], [2.012, 3.007, 7.354], [2.044, 4.355, 5.237], [0.088, 5.868, 1.154], [0.078, 7.415, 3.236], [1.991, 8.924, 3.02], [2.04, 10.372, 1.093], [0.123, 5.902, 5.179], [0.047, 7.432, 7.317], [2.085, 9.037, 7.528], [2.069, 10.346, 5.252], [4.006, -0.024, 1.15], [4.099, 1.463, 3.138], [6.234, 2.72, 3.16], [6.186, 4.279, 1.082], [4.138, 0.088, 5.148], [4.132, 1.457, 7.372], [6.358, 2.841, 7.374], [6.272, 4.37, 5.239], [4.051, 5.745, 1.05], [4.106, 7.325, 3.13], [6.353, 8.732, 3.171], [6.262, 10.346, 1.085], [4.033, 5.798, 5.267], [4.082, 7.34, 7.403], [6.205, 8.866, 7.359], [6.266, 10.376, 5.23]]}}, "superlattice_before_relaxing": {"cell_A": [[8.323, 0.0, 0.0], [0.0, 11.77, 0.0], [0.0, 0.0, 33.426]], "symbols": ["Zn", "Se", "Zn", "Se", "Zn", "Se", "Zn", "Se", "Zn", "Te", "Zn", "Se", "Zn", "Se", "Zn", "Te", "Zn", "Se", "Zn", "Se", "Zn", "Se", "Zn", "Te", "Hg", "Te", "Zn", "Te", "Hg", "Se", "Zn", "Te", "Zn", "Se", "Zn", "Se", "Zn", "Se", "Zn", "Se", "Zn", "Te", "Zn", "Se", "Zn", "Se", "Zn", "Te", "Zn", "Se", "Zn", "Se", "Zn", "Se", "Zn", "Te", "Hg", "Te", "Zn", "Te", "Hg", "Se", "Zn", "Te", "Ga", "As", "Ga", "As", "Ga", "As", "Ga", "As", "In", "As", "Al", "P", "Ga", "Sb", "Ga", "Sb", "Ga", "As", "Al", "Sb", "Ga", "Sb", "Ga", "Sb", "Ga", "Sb", "Al", "Sb", "Ga", "Sb", "Ga", "Sb", "Ga", "As", "Ga", "As", "Ga", "As", "Ga", "As", "In", "As", "Al", "P", "Ga", "Sb", "Ga", "Sb", "Ga", "As", "Al", "Sb", "Ga", "Sb", "Ga", "Sb", "Ga", "Sb", "Al", "Sb", "Ga", "Sb", "Ga", "Sb"], "positions_A": [[0.091, 0.091, 1.015], [0.032, 1.465, 3.079], [2.045, 2.915, 3.092], [1.965, 4.244, 1.003], [0.005, 0.176, 5.193], [0.028, 1.48, 7.276], [2.051, 2.88, 7.243], [1.953, 4.242, 5.196], [0.02, 5.759, 0.944], [0.039, 7.3, 3.078], [2.008, 9.021, 2.969], [2.065, 10.408, 0.97], [0.101, 5.858, 5.28], [0.032, 7.308, 7.286], [2.051, 8.818, 7.339], [2.066, 10.376, 5.202], [4.067, 0.099, 1.016], [4.126, 1.527, 3.072], [6.272, 2.806, 3.014], [6.384, 4.235, 1.013], [4.143, 0.189, 5.186], [4.129, 1.53, 7.277], [6.266, 2.791, 7.337], [6.336, 4.27, 5.196], [4.186, 5.699, 1.011], [4.125, 7.529, 3.072], [6.312, 8.903, 3.126], [6.254, 10.394, 1.009], [4.064, 5.843, 5.25], [4.133, 7.508, 7.315], [6.273, 8.721, 7.274], [6.248, 10.393, 5.236], [0.091, 0.091, 9.3], [0.032, 1.465, 11.364], [2.045, 2.915, 11.377], [1.965, 4.244, 9.289], [0.005, 0.176, 13.479], [0.028, 1.48, 15.562], [2.051, 2.88, 15.529], [1.953, 4.242, 13.481], [0.02, 5.759, 9.229], [0.039, 7.3, 11.363], [2.008, 9.021, 11.255], [2.065, 10.408, 9.256], [0.101, 5.858, 13.566], [0.032, 7.308, 15.572], [2.051, 8.818, 15.625], [2.066, 10.376, 13.488], [4.067, 0.099, 9.302], [4.126, 1.527, 11.357], [6.272, 2.806, 11.299], [6.384, 4.235, 9.299], [4.143, 0.189, 13.471], [4.129, 1.53, 15.562], [6.266, 2.791, 15.623], [6.336, 4.27, 13.481], [4.186, 5.699, 9.297], [4.125, 7.529, 11.358], [6.312, 8.903, 11.412], [6.254, 10.394, 9.295], [4.064, 5.843, 13.535], [4.133, 7.508, 15.601], [6.273, 8.721, 15.56], [6.248, 10.393, 13.522], [0.135, 0.072, 17.625], [0.057, 1.476, 19.713], [2.082, 2.922, 19.741], [2.122, 4.263, 17.644], [0.042, 0.181, 21.846], [0.074, 1.486, 23.965], [2.012, 3.007, 23.925], [2.044, 4.355, 21.808], [0.088, 5.868, 17.725], [0.078, 7.415, 19.807], [1.991, 8.924, 19.591], [2.04, 10.372, 17.664], [0.123, 5.902, 21.75], [0.047, 7.432, 23.888], [2.085, 9.037, 24.099], [2.069, 10.346, 21.823], [4.006, 11.746, 17.721], [4.099, 1.463, 19.709], [6.234, 2.72, 19.732], [6.186, 4.279, 17.653], [4.138, 0.088, 21.719], [4.132, 1.457, 23.944], [6.358, 2.841, 23.945], [6.272, 4.37, 21.81], [4.051, 5.745, 17.621], [4.106, 7.325, 19.701], [6.353, 8.732, 19.742], [6.262, 10.346, 17.656], [4.033, 5.798, 21.838], [4.082, 7.34, 23.975], [6.205, 8.866, 23.93], [6.266, 10.376, 21.801], [0.135, 0.072, 26.052], [0.057, 1.476, 28.141], [2.082, 2.922, 28.169], [2.122, 4.263, 26.071], [0.042, 0.181, 30.273], [0.074, 1.486, 32.393], [2.012, 3.007, 32.353], [2.044, 4.355, 30.235], [0.088, 5.868, 26.152], [0.078, 7.415, 28.234], [1.991, 8.924, 28.019], [2.04, 10.372, 26.092], [0.123, 5.902, 30.177], [0.047, 7.432, 32.316], [2.085, 9.037, 32.526], [2.069, 10.346, 30.25], [4.006, 11.746, 26.149], [4.099, 1.463, 28.136], [6.234, 2.72, 28.159], [6.186, 4.279, 26.08], [4.138, 0.088, 30.147], [4.132, 1.457, 32.371], [6.358, 2.841, 32.372], [6.272, 4.37, 30.237], [4.051, 5.745, 26.049], [4.106, 7.325, 28.129], [6.353, 8.732, 28.17], [6.262, 10.346, 26.084], [4.033, 5.798, 30.266], [4.082, 7.34, 32.402], [6.205, 8.866, 32.357], [6.266, 10.376, 30.228]]}, "superlattice_after_relaxing": {"cell_A": [[8.323, 0.0, 0.0], [0.0, 11.77, 0.0], [0.0, 0.0, 33.426]], "symbols": ["Zn", "Se", "Zn", "Se", "Zn", "Se", "Zn", "Se", "Zn", "Te", "Zn", "Se", "Zn", "Se", "Zn", "Te", "Zn", "Se", "Zn", "Se", "Zn", "Se", "Zn", "Te", "Hg", "Te", "Zn", "Te", "Hg", "Se", "Zn", "Te", "Zn", "Se", "Zn", "Se", "Zn", "Se", "Zn", "Se", "Zn", "Te", "Zn", "Se", "Zn", "Se", "Zn", "Te", "Zn", "Se", "Zn", "Se", "Zn", "Se", "Zn", "Te", "Hg", "Te", "Zn", "Te", "Hg", "Se", "Zn", "Te", "Ga", "As", "Ga", "As", "Ga", "As", "Ga", "As", "In", "As", "Al", "P", "Ga", "Sb", "Ga", "Sb", "Ga", "As", "Al", "Sb", "Ga", "Sb", "Ga", "Sb", "Ga", "Sb", "Al", "Sb", "Ga", "Sb", "Ga", "Sb", "Ga", "As", "Ga", "As", "Ga", "As", "Ga", "As", "In", "As", "Al", "P", "Ga", "Sb", "Ga", "Sb", "Ga", "As", "Al", "Sb", "Ga", "Sb", "Ga", "Sb", "Ga", "Sb", "Al", "Sb", "Ga", "Sb", "Ga", "Sb"], "positions_A": [[0.099, 0.161, 0.899], [0.04, 1.365, 3.089], [2.047, 2.807, 3.125], [1.985, 4.18, 1.042], [0.019, 0.082, 5.212], [0.036, 1.381, 7.307], [2.053, 2.799, 7.273], [1.963, 4.16, 5.223], [0.027, 5.662, 1.039], [0.049, 7.213, 3.159], [2.025, 8.909, 3.002], [2.05, 10.38, 1.021], [0.105, 5.768, 5.348], [0.037, 7.232, 7.33], [2.055, 8.741, 7.371], [2.078, 10.285, 5.228], [4.064, 0.071, 1.084], [4.129, 1.438, 3.16], [6.277, 2.692, 3.055], [6.384, 4.166, 1.087], [4.153, 0.094, 5.247], [4.127, 1.436, 7.327], [6.267, 2.687, 7.348], [6.342, 4.182, 5.217], [4.207, 5.725, 0.83], [4.137, 7.415, 3.062], [6.314, 8.795, 3.117], [6.275, 10.378, 1.036], [4.074, 5.771, 5.271], [4.134, 7.421, 7.354], [6.273, 8.638, 7.28], [6.256, 10.299, 5.234], [0.094, -0.002, 9.347], [0.028, 1.379, 11.412], [2.037, 2.836, 11.418], [1.967, 4.159, 9.322], [0.017, 0.087, 13.537], [0.061, 1.401, 15.653], [2.082, 2.879, 15.659], [1.954, 4.145, 13.535], [0.022, 5.664, 9.248], [0.035, 7.199, 11.384], [2.009, 8.908, 11.305], [2.066, 10.307, 9.308], [0.107, 5.765, 13.59], [0.05, 7.404, 15.464], [2.053, 8.93, 15.79], [2.076, 10.292, 13.517], [4.064, 0.003, 9.352], [4.127, 1.465, 11.376], [6.276, 2.742, 11.287], [6.381, 4.155, 9.291], [4.133, 0.103, 13.456], [4.083, 1.368, 15.594], [6.224, 2.642, 15.603], [6.341, 4.161, 13.479], [4.183, 5.628, 9.351], [4.132, 7.421, 11.447], [6.314, 8.807, 11.419], [6.253, 10.303, 9.311], [4.07, 5.747, 13.645], [4.066, 7.415, 15.741], [6.222, 8.711, 15.612], [6.235, 10.317, 13.521], [0.119, 0.022, 17.753], [0.049, 1.584, 19.7], [2.084, 3.039, 19.706], [2.145, 4.342, 17.605], [0.033, 0.287, 21.825], [0.07, 1.58, 23.943], [2.009, 3.094, 23.907], [2.038, 4.432, 21.79], [0.066, 5.895, 17.65], [0.072, 7.482, 19.723], [1.992, 9.002, 19.602], [2.042, 10.388, 17.664], [0.12, 5.981, 21.689], [0.046, 7.512, 23.839], [2.082, 9.12, 24.078], [2.058, 10.444, 21.812], [4.015, 11.749, 17.718], [4.101, 1.561, 19.638], [6.229, 2.851, 19.673], [6.15, 4.326, 17.527], [4.135, 0.183, 21.659], [4.131, 1.547, 23.9], [6.357, 2.935, 23.934], [6.27, 4.448, 21.791], [4.058, 5.835, 17.654], [4.11, 7.419, 19.713], [6.352, 8.82, 19.755], [6.254, 10.337, 17.623], [4.029, 5.863, 21.812], [4.081, 7.427, 23.924], [6.205, 8.95, 23.914], [6.266, 10.471, 21.796], [0.131, 0.158, 26.013], [0.057, 1.572, 28.082], [2.089, 3.005, 28.134], [2.123, 4.356, 26.044], [0.029, 0.298, 30.205], [0.041, 1.568, 32.314], [1.99, 3.029, 32.232], [2.037, 4.461, 30.18], [0.081, 5.959, 26.123], [0.083, 7.519, 28.205], [1.993, 9.034, 27.989], [2.039, 10.466, 26.058], [0.119, 6.015, 30.151], [0.027, 7.299, 32.442], [2.028, 8.954, 32.394], [2.046, 10.443, 30.232], [4.008, 11.838, 26.112], [4.097, 1.524, 28.128], [6.226, 2.797, 28.162], [6.177, 4.363, 26.08], [4.145, 0.182, 30.18], [4.149, 1.573, 32.392], [6.365, 2.958, 32.365], [6.277, 4.479, 30.224], [4.05, 5.834, 25.987], [4.103, 7.432, 28.039], [6.352, 8.825, 28.145], [6.262, 10.434, 26.061], [4.038, 5.88, 30.137], [4.134, 7.451, 32.216], [6.297, 8.885, 32.275], [6.286, 10.466, 30.205]]}, "run_times": ["r²SCAN+rVV10 relaxation of a strained layer in VASP, 2 runs (32 atoms): 1,731 to 3,567 s each on 16 vCPUs (AMD EPYC, Intel Xeon).", "r²SCAN and HSE06 levels of a strained layer in VASP, 2 runs (32 atoms): 1,798 to 2,578 s each on 16 vCPUs (AMD EPYC, Intel Xeon).", "r²SCAN levels of a strained layer, without and with spin–orbit coupling, in VASP, 2 runs (32 atoms): 644 to 2,002 s each on 16 vCPUs (AMD EPYC).", "r²SCAN relaxation of the superlattice in VASP (128 atoms): 3,685 s on 60 vCPUs (AMD EPYC)."]}